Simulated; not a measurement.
{"formula": "Li2TlCoO4", "space_group": "I-42m", "property": "effective masses", "method": {"name": "r²SCAN+U without spin–orbit coupling or phonons, as the bare bands' conductivity masses, averaged over each edge's carriers at 300 K", "program": "The DFT code and BoltzTraP2 26.3.1"}, "notes": ["A carrier's mass is the harmonic mean over directions.", "The distance to the next band is the least at one k-point, among the states within 0.1 eV of the edge.", "A density-of-states mass is that of one band with both spins which would hold as many carriers.", "The moments are held in their order, which a real crystal may have lost at 300 K. Another order, even of nearly the same energy, can halve or double a heavy mass.", "These masses can depend strongly on the U, and with the same U two codes differed by a quarter in one of our tests. Real carriers in such a crystal may hop as small polarons, which are left out.", "Coordinates of k are in the reciprocal axes of the conventional cell.", "The remaining notes are on the crystal's structure and ground state.", "In our tests on oxides, the gap in r²SCAN with a U missed measured ones by 0.5 eV on average, and was about as often too wide as too narrow.", "r²SCAN+U can choose the wrong magnetic order, or give one to a crystal that really has none."], "caution": "Some of these results are doubtful; see the notes after them.", "structure": {"cell": {"a": 4.87, "c": 7.929}, "sites": [["Li", "4d", 0, 0.5, 0.25], ["Tl", "2a", 0, 0, 0], ["Co", "2b", 0, 0, 0.5], ["O", "8i", 0.2239, 0.2239, 0.3686]], "relaxed_in": "r²SCAN+U (U = 2.3 eV on Co)", "starting_structure": "a calculated one from the Alexandria database"}, "values": {"electron_mass_mₑ": 0.35, "electron_density_of_states_mass_mₑ": 0.21, "effective_density_of_conduction_states_at_300_K_per_cm3": 2.4e+18, "conduction_bottom_at": "Γ", "distance_to_the_next_conduction_band_of_its_spin_eV": "over 5", "distance_to_the_conduction_bottom_of_the_other_spin_eV": 0.42, "hole_mass_mₑ": 3.1, "hole_masses_by_direction_mₑ": {"in the ab plane": 2.4, "along c": 8.3}, "hole_density_of_states_mass_mₑ": 3.0, "effective_density_of_valence_states_at_300_K_per_cm3": 1.3e+20, "valence_top_at": "zone-boundary point k = (0.5, 0.5, 0.5)", "distance_to_the_next_valence_band_of_its_spin_eV": 1.14, "distance_to_the_valence_top_of_the_other_spin_eV": 0.42}, "ground_state": {"method": "r²SCAN+U", "program": "dft", "energy_above_hull_meV_per_atom": 103, "magnetic_order": "ferromagnetic", "kind_of_order_is_decided_in_this_method": false}, "notes_on_the_results": {"notes": ["Electrons, whose edge lies at Γ: 0.35 mₑ in all directions. Their density-of-states mass, that of one band with both spins which would hold as many carriers as all their valleys do, is 0.21 mₑ. At the edge's own wavevector, the next band of its spin lies 5.28 eV higher. Among the states within 0.1 eV of the edge, that vertical distance falls to about 5.19 eV. The other spin's edge lies about 0.42 eV higher.", "The gap of these bands, 0.97 eV, is well under HSE06's, 1.91, but HSE06 can overstate the gaps of such compounds, so either may be the nearer.", "The remaining notes are on the crystal's structure and ground state.", "The magnetic order is undecided, since the lowest states are too close to rank with confidence.", "The gap depends on the order: in r²SCAN+U and on the same k-points, another state, with opposed spins and no net moment, has a gap that is 0.26 eV wider."], "on_the_method": {"known_error": "We have no test on magnets or on bands as narrow as its holes', whose masses depend strongly on the functional and the U, and whose real carriers often hop as small polarons."}}, "run_times": {"this_property": ["r²SCAN+U single point with band energies, 3 runs (8 atoms, 8×8×8 k-mesh, spin-polarised): from 25 s (bands at 24 k-points) to 37 s (bands at 66 k-points) on 4 vCPUs (Intel Xeon), summing to 91 s.", "r²SCAN+U single point with band energies, 3 runs (8 atoms, 8×8×8 k-mesh, spin-polarised): from 8 s (bands at 320 k-points) to 22 s (bands at 262 k-points) on 16 vCPUs, summing to 38 s.", "BoltzTraP2, band interpolation and Boltzmann transport (8 atoms, 6 bands, 352 irreducible k-points): 21 s on 4 vCPUs (AMD EPYC).", "Together these used 18 vCPU-minutes."]}}